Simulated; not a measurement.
{"formula": "POCl2F", "space_group": "P2_1/c", "property": "refractive index and optical absorption", "method": {"name": "r²SCAN+rVV10 by independent particles, moved to HSE06's gap, without excitons, local fields, phonons or spin–orbit coupling", "program": "dft", "known_error": "In our tests on three crystals of molecules or rare-gas atoms the refractive index was 6 to 9% too high, partly because their relaxed cells are denser than the measured ones."}, "notes": ["The onsets rest on HSE06's gap, which is too narrow in such crystals, and leave out excitons, which lower a real edge and so take back much of that error, or reverse it. In our two tests, that gap lay 0.3 and 0.4 eV above the measured edge of absorption.", "The remaining notes are on the crystal's structure and ground state.", "In a crystal of molecules, the gap in r²SCAN+rVV10 was typically 35 to 45% narrower than by G₀W₀ in our tests."], "values": {"refractive_index_at_long_wavelengths": 1.61, "electronic_permittivity": 2.58, "refractive_index_at_589_nm": 1.62, "refractive_index_at_589_nm_by_polarisation": {"at 42° from a": 1.61, "along b": 1.62, "at 17° from c": 1.64}, "birefringence_at_long_wavelengths": 0.034, "birefringence_at_589_nm": 0.036, "abbe_number": 57, "onset_of_direct_absorption_at_1_per_μm_eV": 7.13, "onset_above_band_gap_eV": 0.24, "onset_of_direct_absorption_at_10_per_μm_eV": 7.3, "direct_absorption_at_589_nm_per_μm": 0, "efficiency_of_an_ideal_solar_cell_0.5_μm_thick_by_direct_absorption_percent": 0.0}, "structure": {"cell": {"a": 9.22, "b": 5.54, "c": 8.951, "beta": 115.46}, "sites": [["P", "4e", 0.2214, 0.1399, 0.0564], ["O", "4e", 0.2075, 0.0389, 0.1998], ["Cl", "4e", 0.1997, 0.5975, 0.3833], ["Cl", "4e", 0.4245, 0.1823, 0.608], ["F", "4e", 0.0931, 0.1688, 0.463]], "relaxed_in": "r²SCAN+rVV10", "starting_structure": "a calculated one from the Materials Project"}, "ground_state": {"method": "r²SCAN+rVV10", "program": "dft", "energy_above_hull_meV_per_atom": 11, "magnetic_order": "none"}, "notes_on_the_results": {"notes": ["Every transition is moved up by 1.10 eV, which makes the least direct gap 6.98 eV, as in HSE06. The band gap in HSE06 is 6.89 eV, and without phonons nothing is absorbed between the two.", "The transition across r²SCAN+rVV10's least direct gap, at Γ, is weak: its Kane energy 2|p|²/m is 0.35 eV, as a mean over polarisations. That is summed over the 2 transitions within about 0.03 eV of the lowest. The first transition at that point whose mean Kane energy is 1 eV or more lies 0.78 eV higher.", "Some polarisation reaches 1 per μm at 7.02 eV, and at 7.33 eV all of them do, a spread of 0.31 eV. The first polarisation lies along b and the last at 37° from c, 90° apart.", "Up to 14 eV, the mean ε₂, smoothed by 0.1 eV, has peaks of 4.6 at 10.1 eV, 4.5 at 10.9 eV and 4.0 at 13.0 eV."]}, "run_times": {"this_property": ["HSE06 single point with band energies (20 atoms, 18 k-points, bands at 8 k-points): 22 s on 16 vCPUs (Intel Xeon).", "r²SCAN+rVV10 single point with independent-particle optics (20 atoms, 48 k-points, 149 bands, k·p interpolation between the k-points): 23 s on 16 vCPUs (AMD EPYC).", "r²SCAN+rVV10 single point with independent-particle optics (20 atoms, 48 k-points, 1 k-point for the optics, 51 empty bands): 18 s on 16 vCPUs (AMD EPYC).", "Together these used 17 vCPU-minutes."]}}